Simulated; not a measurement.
{"material": "amorphous SiO₂/largely crystalline HfO₂ with an oxide layer of 75% Sr and 25% Y", "family": "dipole layers between amorphous silica and largely crystalline hafnia", "design": {"dopant": "Y", "codopant": "Sr", "share": 75}, "added_cations_1e14_per_cm2": {"Sr": 5.44, "Y": 1.81}, "method": "Learned potentials made this structure. NEP89 quenched the two films, and PET-MAD relaxed them, and then, with every mass set to 25 u, melted the middle of the stack at 5000 K, held it at 3200 K for 4.5 ps, cooled it to 1400 K in 9 ps and then to 100 K, and relaxed it. r²SCAN at 500 eV (PAW, Γ point, dipole correction) then relaxed it for up to 12 steps, towards 0.12 eV/Å. Atoms tagged 0 stayed where the potentials put them, and those tagged 2 moved as one body. The undoped stacks' and crystalline oxides' values were calculated beforehand in the DFT code, with the same PAW files. A threshold shift is the vacuum step of a blank, which is the same stack with a layer of HfO₂, less this stack's.", "check_against_measurements": "This method missed its check: for six elements, differences between mean shifts were 0.32 V off, where 0.25 was allowed and predicting no change gives 0.44. That supports a large change's direction, and not its size. The other quantities are unchecked. Measured with Sr alone, in other stacks: the most negative of five caps of unknown dose (Kirsch et al., Applied Physics Letters, 2008), whose shifts were 0.25 to 0.6 V in size (Sivasubramani et al., VLSI Symposium 2007). Measured with Y alone, in other stacks: −0.14 V for 0.1 nm of its oxide, and −0.22 V for 0.7 nm (Zheng et al., IEEE Transactions on Electron Devices, 2022).", "limits": "There is no silicon channel, gate metal or fixed charge, and the layer was put at the interface by hand. The potentials have no explicit long-range electrostatics. PET-MAD's energies favour large dipoles more than r²SCAN's do, so it probably exaggerates differences between layers. The slab's free faces can set its gap. The melt's height is fixed by an assumed volume for each oxide, which the added thickness mostly repeats.", "note": "This is one small glass. Its step scatters from glass to glass by 0.6 to 1.2 V, depending on the layer, so only the mean of many is a prediction. A state's shares are as the DFT code divides it among the atoms, and another division would give other shares.", "zero_of_the_shifts": "The blank only adds HfO₂ to HfO₂, which should shift nothing, yet its vacuum step lies 0.26 ± 0.05 V from that of the stack with no layer, for an unknown cause. So the zero of these shifts is unsure by about that much, and those from the blank were mostly more negative than the measured ones.", "threshold_shift_of_all_cells_V": {"mean": -1.021, "standard_error": 0.069, "cells": 126, "mean_from_the_stack_with_no_layer": -0.76}, "r2SCAN": {"vacuum_step_hafnia_less_silica_eV": -1.442, "slab_gap_eV": 3.897, "highest_filled_state_shares": {"O": 0.93, "Si": 0.05, "Hf": 0.0, "Y": 0.0, "Sr": 0.02}, "lowest_empty_state_shares": {"O": 0.4, "Si": 0.0, "Hf": 0.6, "Y": 0.0, "Sr": 0.0}, "threshold_shift_V": 0.668, "largest_force_left_eV_per_angstrom": 0.057, "dopants": {"Sr": {"effective_coordination_number": 5.0, "oxygen_bond_angstrom": 2.528, "share_of_its_oxygens_on_Si": 0.59, "share_of_its_oxygens_on_Hf": 0.48}, "Y": {"effective_coordination_number": 5.9, "oxygen_bond_angstrom": 2.323, "share_of_its_oxygens_on_Si": 0.31, "share_of_its_oxygens_on_Hf": 0.77}}, "Si_O_Si_bridges": 41, "oxygens_on_one_Si": 14, "O_O_bonds": 0}, "structure_from_the_learned_potentials": {"cell_angstrom": [10.5, 10.5, 29.0], "elements": "O O O O O O Si O O O O Si O Si O O O O O O Si Si O O O Si O O Si Si O O Si O O O Si Si O O O Si O Si O Si O O O O O Si Si Si O O Si Si O Si O Si O Si O O O Si O O O Si O O O Hf O O O Hf Hf Hf O O O Hf Hf O O O O O O O O O O O Hf O O Hf O Hf O Hf O O Hf Hf O O Hf O O Hf Hf Hf O O O O O Hf Hf Hf O O O O O O Hf O O O Hf Hf O O Hf Hf O O O O O Y O Sr O O Sr O Sr Sr O O Sr Y Sr", "tags": "10001101011011010100010001101011110100110100101110011000110110110010001012112222121121221212222111111221211221212112211222212111121221121112221211111111111111111", "positions_angstrom": [[0.287, 4.49, 12.889], [0.661, 9.747, 8.13], [6.392, 0.08, 5.865], [7.056, 6.276, 7.755], [2.35, 8.467, 13.063], [6.664, 4.852, 9.98], [3.548, 4.322, 8.377], [4.053, 9.944, 11.757], [1.014, 5.761, 5.507], [1.646, 9.522, 10.723], [3.261, 8.078, 15.847], [2.032, 4.522, 5.806], [6.542, 4.962, 17.614], [7.021, 9.97, 9.718], [0.21, 8.219, 6.012], [9.302, 0.879, 11.824], [8.786, 9.761, 6.855], [3.61, 5.409, 9.526], [6.623, 9.384, 8.279], [3.448, 2.837, 9.024], [7.683, 5.137, 8.686], [5.605, 10.396, 11.624], [4.848, 4.446, 7.408], [6.923, 8.059, 5.93], [3.56, 4.6, 5.154], [10.394, 6.138, 9.542], [4.951, 5.624, 11.781], [0.083, 6.417, 7.918], [1.502, 10.368, 9.364], [8.781, 2.547, 7.879], [6.653, 9.129, 11.127], [2.423, 5.638, 11.93], [3.843, 7.283, 17.088], [5.237, 3.378, 16.044], [0.452, 0.403, 5.752], [7.054, 8.173, 14.692], [10.4, 6.648, 6.308], [6.131, 1.59, 6.432], [0.697, 4.785, 10.122], [7.303, 6.337, 12.553], [1.228, 3.154, 5.357], [1.288, 4.444, 11.616], [7.602, 1.926, 6.992], [0.953, 1.858, 6.318], [0.177, 7.356, 10.501], [5.069, 4.354, 5.801], [8.808, 5.825, 9.641], [6.037, 0.697, 10.223], [8.678, 2.178, 9.45], [2.431, 1.623, 6.928], [10.278, 2.245, 7.372], [7.34, 6.643, 14.214], [9.468, 1.008, 10.268], [3.51, 1.493, 8.12], [5.62, 2.829, 5.481], [5.017, 1.381, 7.586], [5.555, 4.996, 16.279], [6.521, 5.131, 11.629], [8.871, 6.285, 5.822], [3.642, 6.1, 10.963], [0.524, 1.089, 9.806], [7.275, 6.494, 6.163], [2.653, 4.094, 14.792], [2.828, 8.838, 11.596], [2.263, 4.556, 7.418], [8.531, 4.134, 7.748], [8.648, 10.13, 9.722], [10.399, 9.663, 6.684], [6.222, 5.468, 5.408], [3.064, 0.186, 8.929], [3.557, 7.677, 10.731], [7.186, 9.444, 6.744], [4.179, 5.744, 16.594], [4.042, 10.237, 23.834], [5.309, 7.876, 17.618], [9.384, 3.412, 19.845], [9.278, 2.59, 21.832], [7.538, 7.797, 23.788], [7.544, 10.239, 23.836], [5.79, 3.838, 23.416], [5.642, 0.798, 19.567], [7.541, 1.179, 22.311], [0.358, 1.296, 20.057], [7.632, 4.042, 20.415], [4.04, 2.544, 23.783], [9.165, 7.334, 19.418], [4.044, 6.424, 22.31], [9.291, 0.06, 22.022], [2.687, 7.086, 18.245], [4.039, 4.987, 23.842], [0.554, 6.641, 20.081], [2.284, 2.584, 21.831], [0.545, 4.984, 23.846], [9.286, 7.838, 21.83], [5.793, 0.061, 22.019], [6.137, 0.544, 17.67], [8.814, 6.228, 14.766], [5.706, 2.811, 18.865], [2.206, 2.378, 19.518], [8.63, 7.328, 17.431], [10.254, 9.04, 19.487], [5.794, 9.089, 23.408], [5.787, 2.587, 21.828], [6.014, 4.666, 19.664], [7.54, 4.988, 23.846], [9.168, 0.148, 19.277], [3.0, 1.522, 14.795], [0.535, 2.542, 23.786], [9.288, 3.838, 23.42], [5.804, 7.928, 19.623], [5.793, 5.308, 22.026], [7.543, 0.989, 20.258], [7.541, 6.427, 22.316], [4.667, 6.234, 20.02], [4.671, 9.514, 19.778], [2.295, 9.086, 23.409], [0.545, 6.421, 22.313], [9.139, 5.496, 16.62], [8.796, 2.194, 18.353], [2.3, 7.833, 21.824], [7.534, 2.545, 23.789], [4.048, 7.794, 23.782], [9.293, 5.312, 22.034], [1.344, 5.486, 18.565], [4.041, 1.175, 22.308], [9.594, 1.693, 16.278], [0.837, 3.908, 19.863], [9.482, 5.186, 18.69], [9.316, 10.392, 17.279], [0.55, 7.792, 23.78], [2.745, 3.965, 18.259], [2.293, 5.306, 22.023], [9.292, 9.09, 23.414], [9.985, 1.351, 14.428], [7.582, 9.039, 19.147], [0.543, 10.233, 23.839], [6.809, 2.477, 17.095], [2.805, 2.796, 16.373], [3.864, 1.465, 20.263], [2.289, 0.058, 22.02], [0.54, 1.174, 22.313], [2.291, 3.837, 23.416], [0.603, 5.719, 16.695], [5.794, 7.836, 21.824], [7.563, 1.182, 15.751], [0.804, 2.766, 16.258], [6.263, 5.618, 14.968], [1.116, 2.632, 13.838], [2.515, 1.353, 17.883], [3.926, 9.858, 14.436], [6.608, 3.756, 12.416], [8.463, 3.556, 16.22], [9.272, 8.575, 11.797], [7.368, 6.563, 20.137], [7.889, 1.995, 13.354], [4.309, 3.168, 13.11], [5.86, 0.666, 12.987], [2.119, 3.057, 11.855], [2.16, 9.06, 19.676], [7.42, 9.247, 16.72], [1.832, 6.346, 14.434]]}, "structure_after_r2SCAN": {"cell_angstrom": [10.5, 10.5, 29.0], "elements": "O O O O O O Si O O O O Si O Si O O O O O O Si Si O O O Si O O Si Si O O Si O O O Si Si O O O Si O Si O Si O O O O O Si Si Si O O Si Si O Si O Si O Si O O O Si O O O Si O O O Hf O O O Hf Hf Hf O O O Hf Hf O O O O O O O O O O O Hf O O Hf O Hf O Hf O O Hf Hf O O Hf O O Hf Hf Hf O O O O O Hf Hf Hf O O O O O O Hf O O O Hf Hf O O Hf Hf O O O O O Y O Sr O O Sr O Sr Sr O O Sr Y Sr", "tags": "10001101011011010100010001101011110100110100101110011000110110110010001012112222121121221212222111111221211221212112211222212111121221121112221211111111111111111", "positions_angstrom": [[0.308, 4.213, 12.723], [0.661, 9.747, 8.13], [6.392, 0.08, 5.865], [7.056, 6.276, 7.755], [2.377, 8.429, 13.036], [6.635, 4.749, 9.892], [3.548, 4.322, 8.377], [4.093, 9.93, 11.744], [1.014, 5.761, 5.507], [1.71, 9.426, 10.67], [3.43, 7.672, 15.573], [2.032, 4.522, 5.806], [6.771, 4.59, 17.362], [7.05, 9.94, 9.71], [0.21, 8.219, 6.012], [9.262, 0.771, 11.771], [8.786, 9.761, 6.855], [3.625, 5.445, 9.483], [6.623, 9.384, 8.279], [3.448, 2.837, 9.024], [7.683, 5.137, 8.686], [5.663, 10.339, 11.622], [4.848, 4.446, 7.408], [6.923, 8.059, 5.93], [3.56, 4.6, 5.154], [10.389, 6.104, 9.532], [4.956, 5.441, 11.759], [0.083, 6.417, 7.918], [1.52, 10.335, 9.362], [8.781, 2.547, 7.879], [6.681, 9.072, 11.099], [2.391, 5.553, 11.831], [4.028, 6.869, 16.798], [5.526, 3.072, 15.671], [0.452, 0.403, 5.752], [7.39, 7.976, 14.403], [10.4, 6.648, 6.308], [6.131, 1.59, 6.432], [0.688, 4.717, 10.011], [7.39, 6.171, 12.355], [1.228, 3.154, 5.357], [1.319, 4.305, 11.464], [7.602, 1.926, 6.992], [0.953, 1.858, 6.318], [0.183, 7.28, 10.541], [5.069, 4.354, 5.801], [8.792, 5.819, 9.653], [6.085, 0.672, 10.237], [8.692, 2.137, 9.439], [2.431, 1.623, 6.928], [10.278, 2.245, 7.372], [7.595, 6.424, 13.987], [9.468, 0.944, 10.229], [3.51, 1.493, 8.12], [5.62, 2.829, 5.481], [5.017, 1.381, 7.586], [5.815, 4.666, 16.018], [6.536, 4.982, 11.529], [8.871, 6.285, 5.822], [3.673, 6.028, 10.964], [0.543, 1.039, 9.841], [7.275, 6.494, 6.163], [2.772, 3.887, 14.529], [2.885, 8.796, 11.582], [2.263, 4.556, 7.418], [8.531, 4.134, 7.748], [8.672, 10.075, 9.662], [10.399, 9.663, 6.684], [6.222, 5.468, 5.408], [3.064, 0.186, 8.929], [3.689, 7.617, 10.813], [7.186, 9.444, 6.744], [4.395, 5.33, 16.33], [4.208, 9.855, 23.481], [5.484, 7.479, 17.304], [9.523, 3.08, 19.518], [9.445, 2.208, 21.479], [7.705, 7.415, 23.435], [7.71, 9.858, 23.483], [5.956, 3.456, 23.063], [5.799, 0.424, 19.22], [7.707, 0.797, 21.958], [0.549, 0.892, 19.713], [7.782, 3.67, 20.129], [4.206, 2.162, 23.43], [9.32, 6.964, 19.073], [4.211, 6.042, 21.957], [9.458, -0.322, 21.669], [2.869, 6.692, 17.95], [4.205, 4.605, 23.489], [0.71, 6.249, 19.761], [2.451, 2.202, 21.478], [0.711, 4.602, 23.493], [9.453, 7.456, 21.478], [5.96, -0.321, 21.666], [6.261, 0.171, 17.322], [9.087, 5.968, 14.446], [5.866, 2.436, 18.536], [2.374, 2.004, 19.17], [8.815, 6.978, 17.095], [10.437, 8.644, 19.186], [5.96, 8.707, 23.055], [5.954, 2.205, 21.475], [6.162, 4.278, 19.382], [7.706, 4.607, 23.493], [9.374, -0.237, 19.009], [3.127, 1.333, 14.522], [0.701, 2.16, 23.434], [9.455, 3.457, 23.068], [5.99, 7.552, 19.281], [5.959, 4.926, 21.673], [7.701, 0.605, 19.913], [7.708, 6.045, 21.963], [4.828, 5.865, 19.691], [4.848, 9.13, 19.433], [2.461, 8.704, 23.056], [0.712, 6.039, 21.96], [9.317, 5.155, 16.296], [8.921, 1.866, 18.041], [2.467, 7.451, 21.471], [7.7, 2.164, 23.436], [4.215, 7.413, 23.429], [9.459, 4.93, 21.681], [1.512, 5.122, 18.272], [4.207, 0.793, 21.956], [9.852, 1.354, 16.037], [0.985, 3.521, 19.525], [9.619, 4.821, 18.358], [9.604, 10.045, 17.031], [0.716, 7.41, 23.427], [2.959, 3.638, 18.01], [2.459, 4.924, 21.67], [9.458, 8.708, 23.061], [10.231, 0.993, 14.211], [7.776, 8.661, 18.822], [0.709, 9.851, 23.486], [7.026, 2.109, 16.81], [2.974, 2.618, 16.075], [4.015, 1.067, 19.91], [2.456, -0.324, 21.667], [0.707, 0.792, 21.96], [2.457, 3.456, 23.063], [0.766, 5.41, 16.414], [5.96, 7.454, 21.471], [7.829, 0.779, 15.538], [0.968, 2.55, 16.03], [6.566, 5.428, 14.816], [1.259, 2.379, 13.575], [2.698, 1.045, 17.508], [4.021, 9.668, 14.427], [6.672, 3.608, 12.298], [8.646, 3.203, 15.848], [9.237, 8.531, 11.8], [7.537, 6.181, 19.801], [8.022, 1.97, 13.328], [4.421, 2.884, 12.862], [5.951, 0.592, 12.983], [2.221, 2.958, 11.619], [2.348, 8.704, 19.327], [7.676, 8.988, 16.41], [1.849, 6.181, 14.225]]}, "run_times": ["melt and quench of 2 cells with the learned potential PET-MAD, 64 runs (161 atoms): 2,506 to 7,075 s each on 4 vCPUs (AMD EPYC, Intel Xeon).", "r²SCAN relaxation, 128 runs (161 atoms): 135 to 1,122 s each on 16 vCPUs (AMD EPYC, Intel Xeon).", "HSE06 single point, 4 runs (161 atoms): 545 to 1,214 s each on 16 vCPUs (AMD EPYC, Intel Xeon)."]}